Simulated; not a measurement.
{"formula": "LiInTe2", "space_group": "I-42d", "property": "piezoelectric response", "method": {"name": "r²SCAN+rVV10, from the Berry phases and stresses of strained cells, the Born charges and the vibrations at Γ, at 0 K, with the response to a field in r²SCAN", "program": "dft", "known_error": "In our tests of r²SCAN on three crystals like wurtzite, d₃₃ was 2 to 20% from the measured one, and a soft crystal's coefficients, or those whose electrons' and atoms' parts largely cancel, can be much further off."}, "notes": ["The coefficients are the independent ones of one domain, in Voigt's notation, with x along a and y in the plane of a and b. e is for a held strain, and d for a free crystal. Both change sign in the inverted crystal.", "The values leave out spin–orbit coupling.", "The remaining notes are on the crystal's structure and ground state.", "The gap in r²SCAN+rVV10 is typically 20 to 30% too narrow, by our tests.", "With spin–orbit coupling a gap in r²SCAN+rVV10 is usually too narrow, so it needn't be nearer the real one than the gap without."], "caution": "Some of these results are doubtful; see the notes after them.", "values": {"largest_longitudinal_e_C_per_m2": 0.08, "largest_longitudinal_d_pC_per_N": 2.4, "largest_shear_d_pC_per_N": 4.7, "size_of_hydrostatic_d_pC_per_N": 0.0, "largest_longitudinal_g_mV_m_per_N": 29.4, "largest_thickness_coupling_k2_percent": 0.1, "largest_shear_thickness_coupling_k2_percent": 0.3, "largest_clamped_film_e31f_C_per_m2": 0.07, "largest_harvesting_figure_GPa": 0.05, "e_C_per_m2": {"e14": 0.06, "e36": 0.07}, "d_pC_per_N": {"d14": 3.8, "d36": 4.7}, "elastic_constants_GPa": {"C11": 36.0, "C12": 21.2, "C13": 24.4, "C33": 40.3, "C44": 17.0, "C66": 14.4}}, "structure": {"cell": {"a": 6.441, "c": 12.598}, "sites": [["Li", "4a", 0, 0, 0], ["In", "4b", 0, 0, 0.5], ["Te", "8d", 0.2422, 0.25, 0.125]], "relaxed_in": "r²SCAN+rVV10", "starting_structure": "a calculated one from the Materials Project"}, "ground_state": {"method": "r²SCAN+rVV10", "program": "dft", "energy_above_hull_meV_per_atom": 0, "magnetic_order": "none"}, "notes_on_the_results": {"notes": ["The longitudinal e is largest in size along (x, y, z) = (0.58, 0.58, 0.58), at +0.08 C/m². Of that, −0.50 comes from the electrons with the atoms held, and +0.58 from the atoms' shifts, to which the vibration at 166 cm⁻¹ (55% In and 44% Te, by kinetic energy) gives +0.29.", "A plate's most nearly longitudinal thickness vibration has a coupling k² of up to 0.1%, with the plate's normal along (x, y, z) = (0.60, 0.60, 0.54). Along it, the static permittivity with the cell held is 9.0, and the stiffness against stretching is 49 GPa. A shear thickness vibration's k² is up to 0.3%, with the normal along (x, y, z) = (0.73, 0.00, 0.68). Its motion is along (x, y, z) = (0.00, 1.00, 0.00), with an e of 0.07 C/m² in size and a stiffness at zero field of 15.6 GPa. The static permittivity along that normal is 9.2.", "In a film that its substrate holds in the plane, the transverse coefficient e₃₁,f, which is the charge on its faces for a stretch in the plane, is up to 0.07 C/m² in size, with the film's normal along c. With that normal, e₃₁,f is −0.07 C/m² for a stretch along (x, y, z) = (0.71, −0.71, 0.00), against +0.07 for one across that. Of the −0.07, +0.47 comes from the electrons with the atoms held, and −0.54 from the atoms' shifts, to which the vibration at 163 cm⁻¹ (56% Te and 44% In, by kinetic energy) gives −0.47. The harvesting figure e₃₁,f²/ε is up to 0.05 GPa, with the normal along a, where e₃₁,f is 0.06 C/m² in size and the film's relative permittivity is 8.6.", "In size, the largest longitudinal d is 2.4 pC/N, along (x, y, z) = (0.58, 0.58, 0.58). The largest voltage coefficient g of a plate with electrodes on its faces, which is d over the free crystal's permittivity, both along its normal, is 29.4 mV m/N, along (x, y, z) = (0.59, 0.59, 0.56). The largest shear coefficient of any cut is 4.7 pC/N in size, with the field along c, and the shear in the plane normal to the field. The crystal isn't polar, so an equal pressure on all sides gives no polarisation.", "No total e here reaches 0.1 C/m², and two programs' values can differ by 0.02 C/m², so e and the figures that follow from it are rough."]}, "run_times": {"this_property": ["r²SCAN+rVV10 finite-difference Γ-point phonons with their ground state (8 atoms, 75 k-points): 4.3 min on 4 vCPUs (Intel Xeon Platinum 8124M).", "r²SCAN DFPT permittivity and Born charges with their ground state (8 atoms, 75 k-points, further k-points of its own for the field's response): 1.9 min on 4 vCPUs (AMD EPYC 7R13).", "r²SCAN+rVV10 single point with Berry-phase polarisation, 5 runs (8 atoms, 5×5×5 k-mesh): 35 to 68 s each on 4 vCPUs, summing to 3.9 min.", "Together these used 41 vCPU-minutes."]}}